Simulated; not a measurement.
{"formula": "VO", "space_group": "Pmmn", "property": "the elastic constants, and the bulk, shear and Young's moduli, in a hybrid", "method": {"name": "small strains in a hybrid, starting from the crystal as relaxed in HSEsol", "program": "dft", "run_in": "HSEsol", "as_run": ["The DFT code strained the relaxed crystal in HSEsol. Its stresses aren't corrected for its coarse k-mesh, since r²SCAN may not hold this insulator's state."], "by_quantity": ["elastic constant C₁₁, elastic constant C₁₂, elastic constant C₁₃, elastic constant C₃₃, elastic constant C₄₄, elastic constant C₆₆: HSEsol; in the listed cell's axes, as a mean over any domains of the calculated Pmmn structure"], "in_general": "The crystal is strained slightly along each independent direction, in the hybrid that relaxed it and its own magnetic order. Each cell's atoms are relaxed on a coarse k-mesh, and r²SCAN's change of stress on a fine one corrects for that, except in a magnetic or correlated insulator, or where a strain nearly closes r²SCAN's gap. The moduli are Hill's means at 0 K. The DFT code relaxes the crystal and each strained cell's atoms, and gives the stresses. Our own scripts combine them and fit the constants.", "caveats": ["Real VO has many of both its V and its O sites empty. This is the ideal structure, with none empty."]}, "caution": "Some of these results are doubtful; see the notes after them.", "values": {"bulk_modulus_in_GPa": 197, "shear_modulus_in_GPa": 109, "Young's_modulus_in_GPa": 277}, "structure": {"origin_choice": 2, "cell": {"a": 3.114, "b": 4.217, "c": 2.892}, "sites": [["V", "2a", 0.25, 0.25, 0.2083], ["O", "2b", 0.25, 0.75, 0.2875]], "relaxed_in": "HSEsol", "starting_structure": "a calculated one from the Materials Project"}, "notes_on_the_results": {"notes": ["The DFT code strained the relaxed crystal in HSEsol. Its stresses aren't corrected for its coarse k-mesh, since r²SCAN may not hold this insulator's state.", "Elastic constants in GPa (atoms relaxed under strains of about 1%, x along a and y in the plane of a and b): C₁₁ = 422, C₁₂ = 43.7, C₁₃ = 208, C₂₂ = 462, C₂₃ = 49.3, C₃₃ = 311, C₄₄ = 57.6, C₅₅ = 224, C₆₆ = 63.3.", "A polycrystal, by Hill's mean: bulk modulus 197 GPa, shear modulus 109 GPa, Young's modulus 277 GPa, Poisson's ratio 0.27. The crystal is so anisotropic that the mean is only a rough guide, since Reuss's and Voigt's bounds put the shear modulus between 90.3 and 129 GPa."]}, "run_times": {"this_calculation": ["HSEsol relaxation in a fixed cell for the elastic constants, 7 runs (8 atoms, 90 k-points, spin-polarised): from 44 s (2 steps) to 5.8 min (7 steps) on 16 vCPUs, summing to 24 min."]}}